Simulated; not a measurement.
{"formula": "BaAuF6", "space_group": "C2/m", "property": "refractive index and optical absorption", "method": {"name": "r²SCAN by independent particles, moved to HSE06's gap, without excitons, local fields, phonons or spin–orbit coupling", "program": "dft", "known_error": "We have no test on magnets, and in our tests on 54 other crystals with direct gaps over 1.2 eV, it missed the refractive index measured below the gap by 3% on average."}, "notes": ["Spin–orbit coupling, which is left out, narrows the band gap by an estimated 0.08 eV, and may move the onsets by as much.", "The onsets share the error of HSE06's gap. We have no test on such magnets, and in our tests on 44 magnetic insulators of 3d metals HSE06 missed the measured gap by 0.7 eV on average.", "The remaining notes are on the crystal's structure and ground state.", "r²SCAN can choose the wrong magnetic order, or give one to a crystal that really has none."], "caution": "Some of these results are doubtful; see the notes after them.", "structure": {"cell": {"a": 8.297, "b": 5.627, "c": 6.051, "beta": 103.25}, "sites": [["Ba", "2a", 0, 0, 0], ["Au", "2d", 0, 0.5, 0.5], ["F", "4i", 0.3349, 0, 0.1541], ["F", "8j", 0.1068, 0.2563, 0.3619]], "relaxed_in": "r²SCAN", "starting_structure": "a calculated one from the Alexandria database"}, "values": {"refractive_index_at_long_wavelengths": 1.71, "electronic_permittivity": 2.92, "refractive_index_at_589_nm": 1.78, "refractive_index_at_589_nm_by_polarisation": {"at 16° from a": 1.68, "along b": 1.7, "at 29° from c": 1.94}, "birefringence_at_long_wavelengths": 0.189, "birefringence_at_589_nm": 0.263, "abbe_number": null, "onset_of_direct_absorption_at_1_per_μm_eV": 2.67, "onset_above_band_gap_eV": 0.04, "onset_of_direct_absorption_at_10_per_μm_eV": 2.67, "direct_absorption_at_589_nm_per_μm": 0, "efficiency_of_an_ideal_solar_cell_0.5_μm_thick_by_direct_absorption_percent": 1.9}, "ground_state": {"method": "r²SCAN", "program": "dft", "energy_above_hull_meV_per_atom": 113, "magnetic_order": "antiferromagnetic", "kind_of_order_is_decided_in_this_method": false}, "notes_on_the_results": {"notes": ["Every transition is moved up by 1.34 eV, which makes the least direct gap 2.67 eV, as in HSE06. The band gap in HSE06 is 2.62 eV, and without phonons nothing is absorbed between the two.", "The transition across r²SCAN's least direct gap is weak: its Kane energy 2|p|²/m is 0.05 eV, as a mean over polarisations. The first transition at that point whose mean Kane energy is 1 eV or more lies 1.81 eV higher. But absorption is strong just above that gap, so the transition across the least direct gap doesn't describe the edge.", "Up to 10 eV, the mean ε₂, smoothed by 0.1 eV, has peaks of 6.9 at 4.4 eV, 1.3 at 5.3 eV, 1.8 at 6.4 eV and 5.5 at 7.4 eV.", "The mean index rises by 0.1130 from 656 to 486 nm, for an Abbe number of 6.9, which doesn't count, since the crystal absorbs at or near those wavelengths.", "Sunlight (AM1.5G) offers 4.8 mA/cm² above the band gap of 2.62 eV, of which a film 500 nm thick on a mirror, with no reflection at its front, absorbs 0.9. With only the radiative loss of a perfect absorber with that gap, a film's efficiency would be 1.9%. That is as uncertain as the absorption near the edge.", "The shift exceeds the gap that it corrects, so the strength of the absorption near the edge is uncertain. Where that absorption is strong, the index is uncertain too, even at long wavelengths. In a magnet one shift for all transitions is crude, and those within an ion's own shell, which colour many such crystals, are missing. If p, d or f levels of Au form a band edge, spin–orbit coupling mixes them, which can brighten a weak or forbidden transition, though not one that parity forbids.", "The remaining notes are on the crystal's structure and ground state.", "The crystal's relaxation moved far from the starting structure.", "Another structure of this formula, one from OQMD in space group P-1, lies 90 meV per atom below the crystal.", "The magnetic order is undecided, since the lowest states are too close to rank with confidence.", "The gap depends on the order: in r²SCAN and on the same k-points, another state, with a net moment of 1.0 μB per formula unit, has a gap that is 0.16 eV narrower.", "Without a U, the gap in r²SCAN of a compound with moments on an open d shell can be several times too narrow."]}, "run_times": {"this_property": ["HSE06 single point with band energies (16 atoms, 30 k-points, bands at 5 k-points, spin-polarised): 41 s on 16 vCPUs (AMD EPYC).", "r²SCAN single point with independent-particle optics (16 atoms, 144 k-points, 137 bands, k·p interpolation between the k-points, spin-polarised): 48 s on 16 vCPUs (AMD EPYC).", "r²SCAN single point with independent-particle optics (16 atoms, 144 k-points, 1 k-point for the optics, 32 empty bands, spin-polarised): 31 s on 16 vCPUs (AMD EPYC).", "Together these used 32 vCPU-minutes."]}}